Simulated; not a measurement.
{"formula": "TbNiIn", "space_group": "P-62m", "property": "optical response and colour of a metal", "method": {"name": "r²SCAN", "program": "our DFT code", "known_error": "In our tests on 21 metals, its reflectance near 633 nm missed the measured one by 4 percentage points in the median, but by 19 to 28 in copper, TiN and AuAl₂, and in an earlier test by 38 in VN."}, "notes": ["The spectrum is that of independent particles, without local fields or spin–orbit coupling. The free electrons' damping isn't calculated, but taken as 0.1 eV. The transitions between bands are smeared by 0.1 eV, and their lifetimes, which would smooth peaks and dips, are left out.", "A reflectance is a flat surface's at normal incidence, and the colour is that of its mirror reflection in daylight. They and ε are means over polarisations. The film is free-standing and has that mean ε, and the sunlight is AM1.5G. The sphere is far smaller than the wavelength, and a value for a range is a mean over photon energy.", "The 4f electrons of Tb are held in the core, so every transition from or to them is missing.", "The lowest plasmon is taken as the first energy at which ε₁ rises through zero with an ε₂ under 2, or under 5 if that zero is sharp. The strongest peak of energy loss can lie far higher. Over 8 eV ε₁ often grazes zero, so the plasmon can be many eV wide, and another zero could have counted. Its energy hasn't been tested against measurement.", "The remaining notes are on the crystal's structure and ground state.", "Tb is calculated as trivalent, with its 4f electrons held in the core, so their moment and levels are left out. Its PAW file is pslibrary's, regenerated with an added f projector that was set by agreement with VASP."], "caution": "The crystal's structure or ground state is in some doubt; see the notes after the results.", "values": {"unscreened_plasma_energy_of_free_electrons_eV": 3.67, "least_unscreened_plasma_energy_over_polarisations_eV": 2.99, "polarisation_of_plasmon_and_onset": "along c", "lowest_plasmon_eV": 13.86, "interband_onset_eV": null, "reflectance_percent": {"450 nm": 51, "550 nm": 56, "633 nm": 52, "650 nm": 52}, "permittivity_at_633_nm": {"ε1": 2.4, "ε2": 20}, "interband_ε2": {"0.5 eV": 38, "0.75 eV": 32, "1 eV": 33, "1.25 eV": 21, "1.5 eV": 20, "2 eV": 20, "3 eV": 15, "5 eV": 5.9}, "colour_CIELAB": {"L*": 78, "a*": -3, "b*": 3, "C*": 5}, "sunlight_absorbed_by_an_opaque_piece_percent": 44, "daylight_through_a_10_nm_film_percent": 22, "width_of_hyperbolic_range_eV": 0.0, "absorption_of_a_small_sphere_in_water_um2_per_um3": {"400 to 700 nm": 15, "700 to 1350 nm": 6.2}, "mean_interband_ε2_from_800_to_2500_nm": 27}, "structure": {"cell": {"a": 7.425, "c": 3.77}, "sites": [["Tb", "3f", 0.4119, 0, 0], ["Ni", "1a", 0, 0, 0], ["Ni", "2d", "1/3", "2/3", 0.5], ["In", "3g", 0.7472, 0, 0.5]], "relaxed_in": "r²SCAN", "starting_structure": "a calculated one from the Materials Project"}, "ground_state": {"method": "r²SCAN", "program": "our DFT code", "energy_above_hull_meV_per_atom": 5, "magnetic_order_without_4f_moments": "none"}, "notes_on_the_results": {"notes": ["The free electrons' plasma energy is 3.67 eV (3.0 across c and 4.7 along c). The plasmon is given for light polarised along c, where the crystal conducts best. That polarisation's ε₁ first rises through zero at 1.20 eV, but with an ε₂ of 17 that is too damped to count as a plasmon. The lowest zero that is sharp, or has little loss, is the plasmon at 13.86 eV.", "For light polarised along c, the ε₂ of the transitions between bands is already over 1 at 0.3 eV, the lowest energy that is looked at, so no onset is given. A clear window, in which it stays under 1 just above the plasmon, is looked for only where the plasmon lies under 5 eV.", "At 633 nm, by axis, ε is 3.9 + 18i across c and −0.52 + 23i along c. Depending on the polarisation, it reflects 49% across c and 56% along c, a contrast of 7 points.", "The absorption of a small sphere of it in water has no strong, clear peak between 0.5 and 5 eV, but rises to 90 μm² per μm³ by 5 eV. The sphere's plasmon needs ε₁ near −3.5 and a small ε₂.", "From 1.94 eV to 2.24 eV, ε₁ is negative for one polarisation and positive for another, and that is the widest of several such stretches. But to count as hyperbolic it has to be larger in size than ε₂ in both, and no such range is 0.05 eV wide. Within that stretch it comes nearest at 2.17 eV, where ε is 3.6 + 23i across c and −2.7 + 19i along c.", "The remaining notes are on the crystal's structure and ground state.", "Learned potentials relaxed some other structures of this formula and put them higher, and DFT didn't calculate them, so one may still be lower."]}, "run_times": {"this_property": ["Our DFT code, r²SCAN single point with independent-particle optics (9 atoms, 432 k-points, 82 empty bands): 50 min on 4 vCPUs (AMD EPYC)."]}}